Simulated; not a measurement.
{"formula": "WRh2Pt", "space_group": "Amm2", "property": "Bader charges", "method": {"name": "r²SCAN, with Bader's analysis of the density", "program": "our DFT code", "known_error": "In our tests on over 100 crystals, our DFT code's and VASP's mean charges of an element differed by 0.01 e in the median, and by about 0.3 e at most, in perchlorates, where our DFT code's match a calculation with all the electrons."}, "notes": ["Sites are numbered by element in the order of the structure's list, and are given only where an element's atoms differ by 0.05 e or more.", "A Bader charge is not an oxidation state: in a salt it's usually smaller, and in an alloy it also counts how the atoms share the space.", "Our own script averages the atoms' charges, and gives any maximum of the density on a bond between two like atoms of a non-metal or metalloid to those atoms.", "Electrons between the atoms, as in an electride, count as an atom's unless the density has a maximum there.", "The values leave out spin–orbit coupling."], "values": {"mean_charges_e": {"W": 1.22, "Rh": -0.29, "Pt": -0.64}, "charges_of_unlike_sites_e": {"Rh1": -0.27, "Rh2": -0.26, "Rh3": -0.31}, "mean_basin_volumes_Å3": {"W": 12.9, "Rh": 14.3, "Pt": 16.2}}, "structure": {"cell": {"a": 4.397, "b": 5.491, "c": 9.573}, "sites": [["W", "2a", 0, 0, 0], ["W", "2b", 0.5, 0, 0.3399], ["Rh", "2a", 0, 0, 0.5013], ["Rh", "2b", 0.5, 0, 0.8389], ["Rh", "4d", 0, 0.2492, 0.2574], ["Pt", "4e", 0.5, 0.2475, 0.0892]], "relaxed_in": "r²SCAN", "starting_structure": "a calculated one from the Open Quantum Materials Database"}, "ground_state": {"method": "r²SCAN", "program": "our DFT code", "energy_above_hull_meV_per_atom": 24, "magnetic_order": "none"}, "run_times": {"this_property": ["Our DFT code, r²SCAN single point with Bader charges (8 atoms, 768 k-points): 58 s on 4 vCPUs (AMD EPYC)."]}}